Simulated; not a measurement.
{"property": "how strain changes a point defect's energies", "host": "fcc Cu", "formula": "Cu", "defect": "Ga on a site of Cu", "symbol": "Ga_Cu", "method": "Plane-wave PAW DFT, in a supercell of 108 sites with 6×6×6 k-points, Methfessel–Paxton smearing of 0.2 eV and the defect's own symmetry, at 0 K and without vibrations, dispersion or spin–orbit coupling. It started on that site and was rattled and relaxed, and no other site was searched. PBEsol relaxed the atoms to 0.005 eV/Å without strain, and to 0.01 at each strain of the series. r²SCAN and RPBE each moved the atoms again, without strain. Each method has its own lattice and elastic constants, and its cutoff's middle is 390 eV in PBEsol, 450 eV in r²SCAN and 390 eV in RPBE. Each relaxed cell was searched for lower electronic states of that symmetry. A strained one starts from the unstrained structure and magnetic order, so another form may come lower under strain. Dipoles come from the stress less the perfect supercell's, averaged over the defect's own symmetry.", "known_error": "On about 4×4×4 k-points the main method (PBEsol, or RPBE in Fe, Co and Ni) missed 63 measured volumes of solutes and vacancies in elemental metals by just over 25% of their mean size on average, with every clear sign right, which narrowly fails a mark that was set beforehand. It was worst in iron and for both vacancies that were checked, whose contractions came out about twice the measured ones. No compound was checked. The series' departures from straight lines depend on the k-mesh, and are unsure.", "definitions": "Strain and stress are positive in tension. The conventional cell's a lies along x and its b in the plane of x and y, and tensors are listed as xx, yy, zz, yz, xz and xy. The elastic dipole is minus the formation energy's slope in the strain, with the atoms' chemical potentials fixed. The relaxation volume is that energy's slope in the pressure, where 1 Å³ is 6.24 meV/GPa. It's the crystal's change of volume at a fixed number of sites. An atom's listed neighbours are only its nearest, and may leave out bonds that are over about a tenth longer. Under biaxial strain the crystal is a film on the named plane with a free face, and under uniaxial stress a bar along the named direction with free sides, both by linear elasticity.", "notes": [], "host_crystal": {"space_group": "Fm-3m", "a_b_c_Å": {"PBEsol": [3.563, 3.563, 3.563], "r²SCAN": [3.576, 3.576, 3.576], "RPBE": [3.673, 3.673, 3.673]}, "volume_per_atom_Å3": {"PBEsol": 11.31, "r²SCAN": 11.43, "RPBE": 12.39}, "bulk_modulus_GPa": {"PBEsol": 168, "r²SCAN": 163, "RPBE": 124}, "elastic_constants_in_PBEsol_GPa": {"C11": 210, "C12": 148, "C44": 93}}, "structure_in_PBEsol": {"point_group_within_0.04_Å": "m-3m", "in_words": "One Ga has 12 Cu at 2.54 Å, and lies on a site of Cu, which in the perfect crystal has 12 neighbours at a mean 2.52 Å.", "nearest_atoms_Å": ["Ga 0.00 0.00 0.00", "Cu 1.80 1.80 0.00", "Cu 1.80 0.00 1.80", "Cu 1.80 0.00 -1.80", "Cu -1.80 1.80 0.00", "Cu -1.80 -1.80 0.00", "Cu 0.00 -1.80 -1.80", "Cu -1.80 0.00 1.80", "Cu 0.00 1.80 1.80", "Cu 0.00 -1.80 1.80", "Cu 1.80 -1.80 0.00", "Cu -1.80 0.00 -1.80", "Cu 0.00 1.80 -1.80"]}, "Bader_charges_and_volumes_in_PBEsol": "Ga +0.33 e and 11.9 Å³", "elastic_dipole_eV": {"PBEsol": [3.0, 3.0, 3.0, 0.0, 0.0, 0.0], "r²SCAN": [3.0, 3.0, 3.0, 0.0, 0.0, 0.0], "RPBE": [2.4, 2.4, 2.4, 0.0, 0.0, 0.0]}, "relaxation_volume_Å3": {"PBEsol": 2.9, "r²SCAN": 2.9, "RPBE": 3.1}, "slopes_of_the_formation_energy": {"meV_per_%_of_biaxial_strain": {"(1 1 1)": {"PBEsol": -38, "r²SCAN": -38, "RPBE": -32}}, "meV_per_%_of_strain_under_uniaxial_stress": {"[1 0 0]": {"PBEsol": -5, "r²SCAN": -5, "RPBE": -5}}}, "agreement_of_the_methods": "Each of the defect's volumes and slopes has 3 methods. Of the 2 that aren't close to zero, they agree on every sign, and their range is a median 13% of the largest size.", "series_in_PBEsol": {"hydrostatic_pressure": {"volume_change_%": [-1.5, 0.0, 1.5], "pressure_GPa": [2.62, 0.0, -2.42], "defect": {"change_in_formation_energy_meV": [46, 0, -44], "mean_distance_from_Ga_to_its_12_nearest_Cu_Å": [2.528, 2.54, 2.553]}}, "biaxial_strain_on_(1 1 1)": {"strain_%": [-2.0, -1.0, 0.0, 1.0, 2.0], "stress_GPa": [-7.39, -3.45, 0.0, 3.0, 5.59], "volume_change_per_unit_strain": 1.28, "defect": {"change_in_formation_energy_meV": [68, 36, 0, -41, -87], "mean_distance_from_Ga_to_its_12_nearest_Cu_Å": [2.519, 2.53, 2.54, 2.551, 2.564]}}, "uniaxial_stress_along_[1 0 0]": {"strain_%": [-1.0, 0.0, 1.0], "stress_GPa": [-0.84, 0.0, 0.92], "volume_change_per_unit_strain": 0.17, "defect": {"change_in_formation_energy_meV": [2, 0, -8], "mean_distance_from_Ga_to_its_12_nearest_Cu_Å": [2.539, 2.54, 2.542]}}}, "run_times": ["PBEsol relaxation, in the DFT code (108 atoms): 45 s on 16 vCPUs (AMD EPYC).", "PBEsol relaxation and search for lower states of the perfect supercell, in the DFT code (108 atoms): 97 s on 16 vCPUs (AMD EPYC).", "PBEsol relaxation and search for lower states, in the DFT code (108 atoms): 201 s on 16 vCPUs (AMD EPYC).", "PBEsol relaxations and searches for lower states under strain of the perfect supercell, in the DFT code, 3 runs (108 atoms): 188 to 778 s each on 16 vCPUs (AMD EPYC).", "PBEsol relaxations and searches for lower states under strain, in the DFT code, 3 runs (108 atoms): 630 to 1,944 s each on 16 vCPUs (AMD EPYC).", "r²SCAN relaxation and search for lower states of the perfect supercell, in the DFT code (108 atoms): 186 s on 16 vCPUs (AMD EPYC).", "r²SCAN relaxation and search for lower states, in the DFT code (108 atoms): 288 s on 16 vCPUs (AMD EPYC).", "RPBE relaxation and search for lower states of the perfect supercell, in the DFT code (108 atoms): 114 s on 16 vCPUs (AMD EPYC).", "RPBE relaxation and search for lower states, in the DFT code (108 atoms): 171 s on 16 vCPUs (AMD EPYC)."]}